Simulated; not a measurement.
{"formula": "Cs2KTbCl6", "space_group": "Fm-3m", "property": "surface energy and band edges", "of": {"face": "(1 1 0)", "termination": "2 Cl, with Cs2KTbCl2 at 1.86 Å beneath it as cut"}, "method": {"name": "r²SCAN+rVV10 on a slab, with HSE06 for the band edges that are marked so", "program": "our DFT code", "known_error": "In our tests on ten faces, ionisation energies were on average 0.4 eV off in HSE06 and 0.8 in r²SCAN, and up to 1.1 and 1.7 too low (MgO), and seven faces' affinities 0.3 and 0.4 eV off on average, and up to 0.9 and 1.2; the surface energy is untested."}, "notes": ["The band edges are the crystal's own, and leave out the face's states in the gap.", "The cut breaks 13.8 Cs–Cl (3.93 Å) and 4.6 K–Cl (2.92 Å) bonds per nm², for the two new faces together.", "The band edges leave out the 4f levels of Tb, which may really lie in the gap and set the ionisation energy or the affinity.", "The slab is bare and stoichiometric. A learned potential (PET-OMat) chose its cut and starting positions, from which r²SCAN+rVV10 relaxed it, with its middle held. A reconstruction may have been missed.", "The remaining notes are on the crystal's structure and ground state.", "A real form can lie above another if it is made at high pressure or temperature. DFT can also misrank two forms, as r²SCAN puts rutile above anatase, and hcp Co above bcc.", "Tb is calculated as trivalent, with its 4f electrons held in the core, so their moment and levels are left out. Its PAW file is pslibrary's, regenerated with an added f projector that was set by agreement with VASP.", "The gap in r²SCAN+rVV10 is usually too narrow, but the 4f levels that are left out, above all Pr's and Tb's, can really lie inside a wide gap, and make the real one narrower still."], "caution": "Some of these results are doubtful; see the notes after them.", "structure": {"cell": {"a": 11.095}, "sites": [["Cs", "8c", 0.25, 0.25, 0.25], ["K", "4a", 0, 0, 0], ["Tb", "4b", 0.5, 0.5, 0.5], ["Cl", "24e", 0.2635, 0, 0]], "relaxed_in": "r²SCAN+rVV10", "starting_structure": "a calculated one from the Materials Project", "slab": {"atoms": 50, "thickness_A": 19.6, "surface_cell": {"a": 7.85, "b": 11.09, "gamma": 90.0}}}, "values": {"surface_energy_J_per_m2": null, "ionisation_energy_eV": 7.32, "electron_affinity_eV": 1.52, "ionisation_energy_hse06_eV": 7.89, "electron_affinity_hse06_eV": 1.29, "gap_at_face_eV": 5.34, "filled_surface_states_above_valence_top_eV": 0.35, "empty_surface_states_below_conduction_bottom_eV": 0.11, "tensile_surface_stress_averaged_over_directions_N_per_m": 0.0, "outer_atoms_move_out_from_slab_middle_A": {"Cl": -0.31}}, "ground_state": {"method": "r²SCAN+rVV10", "program": "our DFT code", "energy_above_hull_meV_per_atom": 13, "magnetic_order_without_4f_moments": "none"}, "notes_on_the_results": {"notes": ["Relaxed in a learned potential, the crystal would itself distort in this face's cell. That may have lowered the surface energy by up to 0.04 J/m², so it isn't given as a value. The slab's free planes may have distorted too, so its other values are less sure.", "The remaining notes are on the crystal's structure and ground state.", "Another structure of this formula, one from Alexandria in space group P2_1/c, lies 10 meV per atom below the crystal."]}, "run_times": {"this_property": ["The learned potential PET-OMat, first guess at the structure, which DFT may not use (10 atoms): 8 s on 4 vCPUs (AMD EPYC).", "The learned potential PET-OMat, screening and relaxations of candidate slabs, 3 runs (at most 128 atoms): from 1.9 min (1 face) to 4.7 min (7 faces) on 16 vCPUs (AMD EPYC), summing to 9.2 min.", "Our DFT code, r²SCAN+rVV10 relaxation in a fixed cell, 6 runs (cell with vacuum): from 23 s (30 atoms, 9 k-points, 5 steps) to 71 s (60 atoms, 6 k-points, 8 steps) on 16 vCPUs (AMD EPYC), summing to 3.8 min.", "Our DFT code, r²SCAN+rVV10 single point, 6 runs (cell with vacuum): from 17 s (30 atoms, 6 k-points) to 35 s (60 atoms, 6 k-points) on 16 vCPUs (AMD EPYC), summing to 2.3 min.", "Our DFT code, r²SCAN+rVV10 single point, 5 runs: from 12 s (10 atoms, 45 k-points) to 41 s (30 atoms, 4 k-points, cell with vacuum) on 4 vCPUs (AMD EPYC), summing to 2.1 min.", "Our DFT code, r²SCAN+rVV10 single point with band energies, 3 runs (cell with vacuum): from 44 s (40 atoms, 9 k-points, bands at 16 k-points) to 62 s (60 atoms, 6 k-points, bands at 14 k-points) on 16 vCPUs, summing to 2.7 min.", "Our DFT code, r²SCAN+rVV10 single point with band energies, 2 runs (10 atoms, bands at 1 k-point): 9 s (16 k-points) and 9 s (3×3×3 k-mesh) on 4 vCPUs (AMD EPYC).", "Our DFT code, HSE06 single point, 3 runs: from 15 s (10 atoms, 16 k-points) to 7.0 min (30 atoms, 4 k-points, cell with vacuum) on 16 vCPUs, summing to 13 min.", "Together these used 8.4 vCPU-hours.", "These runs were for 3 cuts of its faces together."]}}